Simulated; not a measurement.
{"formula": "Sc3Rh4Bi", "space_group": "R-3m", "property": "optical response and colour of a metal", "method": {"name": "r²SCAN", "program": "dft", "known_error": "In our tests on 21 metals, its reflectance near 633 nm missed the measured one by 4 percentage points in the median, but by 19 to 28 in copper, TiN and AuAl₂, and in an earlier test by 38 in VN."}, "notes": ["The spectrum is that of independent particles, without local fields or spin–orbit coupling. The free electrons' damping isn't calculated, but taken as 0.1 eV. The transitions between bands are smeared by 0.1 eV, and their lifetimes, which would smooth peaks and dips, are left out.", "A reflectance is a flat surface's at normal incidence, and the colour is that of its mirror reflection in daylight. They and ε are means over polarisations. The film is free-standing and has that mean ε, and the sunlight is AM1.5G. The sphere is far smaller than the wavelength, and a value for a range is a mean over photon energy. The dip is the lowest clear local minimum from 390 to 750 nm, and its place is only rough.", "The lowest plasmon is taken as the first energy at which ε₁ rises through zero with an ε₂ under 2, or under 5 if that zero is sharp. The strongest peak of energy loss can lie far higher. Over 8 eV ε₁ often grazes zero, so the plasmon can be many eV wide, and another zero could have counted. Its energy hasn't been tested against measurement."], "structure": {"cell": {"a": 4.535, "c": 23.052}, "sites": [["Sc", "3a", 0, 0, 0], ["Sc", "6c", 0, 0, 0.2497], ["Rh", "6c", 0, 0, 0.1143], ["Rh", "6c", 0, 0, 0.3714], ["Bi", "3b", 0, 0, 0.5]], "relaxed_in": "r²SCAN", "starting_structure": "a calculated one from the Alexandria database"}, "values": {"unscreened_plasma_energy_of_free_electrons_eV": 2.98, "least_unscreened_plasma_energy_over_polarisations_eV": 2.86, "polarisation_of_plasmon_and_onset": "along c", "lowest_plasmon_eV": 12.41, "interband_onset_eV": null, "reflectance_percent": {"450 nm": 39, "550 nm": 51, "633 nm": 44, "650 nm": 44}, "permittivity_at_633_nm": {"ε1": 5.8, "ε2": 15}, "dip_in_reflectance": {"wavelength_nm": 400, "reflectance_percent": 37}, "interband_ε2": {"0.5 eV": 40, "0.75 eV": 41, "1 eV": 37, "1.25 eV": 32, "1.5 eV": 20, "2 eV": 16, "3 eV": 11, "5 eV": 15}, "colour_CIELAB": {"L*": 75, "a*": -7, "b*": 10, "C*": 12}, "sunlight_absorbed_by_an_opaque_piece_percent": 47, "daylight_through_a_10_nm_film_percent": 26, "width_of_hyperbolic_range_eV": 0.0, "absorption_of_a_small_sphere_in_water_um2_per_um3": {"400 to 700 nm": 15, "700 to 1350 nm": 6.0}, "mean_interband_ε2_from_800_to_2500_nm": 34}, "ground_state": {"method": "r²SCAN", "program": "dft", "energy_above_hull_meV_per_atom": 41, "magnetic_order": "none"}, "notes_on_the_results": {"notes": ["The free electrons' plasma energy is 2.98 eV (2.9 across c and 3.2 along c). The plasmon is given for light polarised along c, where the crystal conducts best. That polarisation's ε₁ first rises through zero at 0.66 eV, but with an ε₂ of 46 that is too damped to count as a plasmon. The lowest zero that is sharp, or has little loss, is the plasmon at 12.41 eV.", "Up to 8 eV, the mean ε₂ of the transitions between bands has a local peak of 19 at 3.9 eV. For light polarised along c, the ε₂ of the transitions between bands is already over 1 at 0.3 eV, the lowest energy that is looked at, so no onset is given. A clear window, in which it stays under 1 just above the plasmon, is looked for only where the plasmon lies under 5 eV.", "At 633 nm, depending on the polarisation, it reflects 46% across c and 41% along c, a contrast of 4 points by the unrounded values.", "Between 0.5 and 5 eV, a small sphere of it in water absorbs with its most prominent peak at 2.56 eV, where its cross-section for each volume is 19 μm² per μm³ and ε is 0.62 + 10i for the polarisation that absorbs most. By 5 eV that cross-section has risen further, to 36. The sphere's plasmon needs ε₁ near −3.5 and a small ε₂.", "From 0.79 eV to 1.26 eV, ε₁ is negative for one polarisation and positive for another, and that is the widest of several such stretches. But to count as hyperbolic it has to be larger in size than ε₂ in both, and no such range is 0.05 eV wide. Within that stretch it comes nearest at 1.09 eV, where ε is 6.6 + 36i across c and −6.8 + 37i along c."]}, "run_times": {"this_property": ["r²SCAN single point with independent-particle optics (8 atoms, 500 k-points, 135 bands, k·p interpolation between the k-points): 72 s on 4 vCPUs (AMD EPYC)."]}}